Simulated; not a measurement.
{"formula": "Sr9Tl4H", "space_group": "I4/m", "property": "Bader charges", "method": {"name": "r²SCAN, with Bader's analysis of the density", "program": "our DFT code", "known_error": "In our tests on over 100 crystals, our DFT code's and VASP's mean charges of an element differed by 0.01 e in the median, and by about 0.3 e at most, in perchlorates, where our DFT code's match a calculation with all the electrons."}, "notes": ["Sites are numbered by element in the order of the structure's list, and are given only where an element's atoms differ by 0.05 e or more.", "A Bader charge is not an oxidation state: in a salt it's usually smaller, and in an alloy it also counts how the atoms share the space.", "Our own script averages the atoms' charges, and gives any maximum of the density on a bond between two like atoms of a non-metal or metalloid to those atoms.", "Electrons between the atoms, as in an electride, count as an atom's unless the density has a maximum there.", "The values leave out spin–orbit coupling."], "values": {"mean_charges_e": {"Sr": 1.19, "Tl": -2.47, "H": -0.86}, "charges_of_unlike_sites_e": {"Sr1": 1.27, "Sr2": 1.14, "Sr3": 1.23}, "mean_basin_volumes_Å3": {"Sr": 25.4, "Tl": 65.2, "H": 16.4}}, "structure": {"cell": {"a": 13.383, "c": 5.653}, "sites": [["Sr", "2a", 0, 0, 0], ["Sr", "8h", 0.1114, 0.3781, 0], ["Sr", "8h", 0.3177, 0.6079, 0], ["Tl", "8h", 0.0962, 0.7606, 0], ["H", "2b", 0, 0, 0.5]], "relaxed_in": "r²SCAN", "starting_structure": "a calculated one, made by putting other elements into a structure from the Materials Project or the Crystallography Open Database and relaxing it with the learned potential PET-OMat"}, "ground_state": {"method": "r²SCAN", "program": "our DFT code", "energy_above_hull_meV_per_atom": 7, "magnetic_order": "none"}, "run_times": {"this_property": ["Our DFT code, r²SCAN single point with Bader charges (14 atoms, 180 k-points): 8 s on 16 vCPUs (AMD EPYC)."]}}